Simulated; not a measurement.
{"formula": "Mn5Ru", "space_group": "Cmmm", "property": "relaxed structure and formation energy", "method": {"name": "r²SCAN", "program": "dft", "known_error": "On magnetic metals in our tests, it missed measured formation enthalpies by 0.08 eV per atom and volumes by 2% on average. Its competing phases and elements may have used any of our builds. Put on one zero, their energies agreed within 0.13 meV per atom in nine of ten, but about one magnetic run in fifty ended in another state."}, "notes": ["A learned potential took the relaxation's first steps, and DFT finished it. No distortion of lower symmetry was looked for, except any that an order of spins or orbitals brings, so the crystal may be unstable against one.", "The hull is built from a list of measured and predicted phases of these elements, in the same method. Most of those were relaxed by a learned potential and then loosely by DFT, which in a few left the potential's cell as it was.", "In our tests the cohesive energies of 22 transition metals missed by 0.4 eV per atom on average, and a compound carries its elements' errors in proportion.", "The states at the Fermi level are averaged over about 0.1 eV.", "A label such as Mn1 counts that element's sites, in the structure's order.", "The formation energy is relative to antiferromagnetic δ-Mn (lower in r²SCAN than its usual form) and hcp Ru.", "Our list of phases has no other structure of this formula, so none was compared.", "r²SCAN can give a metal moments that are too large, or that the real one lacks, and can choose the wrong order.", "r²SCAN's large moments on Mn made several metals' volumes over 5% too large in our tests."], "caution": "Some of these results are doubtful; see the notes after them.", "values": {"formation_energy_eV_per_atom": -0.092, "energy_above_hull_meV_per_atom": 9, "cohesive_energy_eV_per_atom": 3.83, "band_gap_eV": 0.0, "states_at_fermi_level_per_eV_per_atom": 0.54, "unenhanced_sommerfeld_coefficient_mJ_per_K2_per_mol_of_atoms": 1.28, "density_g_per_cm3": 7.34, "volume_Å3_per_atom": 14.17, "magnetic_order": "antiferromagnetic", "kind_of_order_is_decided_in_this_method": true, "net_moment_μB_per_formula_unit": 0.0, "dimensions_of_bonding": 3, "is_polar": false, "nearest_neighbours_Å": {"Mn–Mn": 2.65, "Mn–Ru": 2.65}, "neighbours": {"Mn1": "8 Mn (4 at 2.65 and 4 at 2.66 Å) and 4 Ru at 2.90 Å [cuboctahedron]", "Mn2": "10 Mn (2 at 2.65, 4 at 2.66 and 4 at 2.90 Å) and 2 Ru at 2.65 Å [cuboctahedron]", "Mn3": "10 Mn (6 at 2.65 and 4 at 2.90 Å) and 2 Ru at 2.66 Å [cuboctahedron]", "Ru": "12 Mn (4 at 2.65, 4 at 2.66 and 4 at 2.90 Å) [cuboctahedron]"}, "lowest_mixture_of_other_formulas": [{"formula": "Mn3Ru", "space_group": "P4/mmm", "share_of_atoms": 0.667, "formation_energy_eV_per_atom": -0.151, "structure_is_from": "our own calculations"}, {"formula": "Mn", "share_of_atoms": 0.333}], "energy_above_that_mixture_meV_per_atom": 9}, "structure": {"cell": {"a": 4.106, "b": 10.138, "c": 4.086}, "sites": [["Mn", "2a", 0, 0, 0], ["Mn", "4i", 0, 0.3333, 0], ["Mn", "4j", 0, 0.1671, 0.5], ["Ru", "2c", 0.5, 0, 0.5]], "relaxed_in": "r²SCAN", "before_relaxation": {"source": "a calculated one from the Alexandria database", "space_group": "Cmmm", "cell": {"a": 3.685, "b": 11.146, "c": 3.574}, "sites": [["Mn", "2a", 0, 0, 0], ["Mn", "4i", 0, 0.3312, 0], ["Mn", "4j", 0, 0.1657, 0.5], ["Ru", "2c", 0.5, 0, 0.5]]}}, "notes_on_the_results": {"notes": ["The crystal's relaxation moved far from the starting structure."]}, "run_times": {"relaxation_and_ground_state": ["The learned potential PET-OMat, first guess at the structure, which DFT may not use (6 atoms): 10 s on 4 vCPUs (AMD EPYC).", "r²SCAN single point, 39 runs (spin-polarised): from 8 s (6 atoms, 420 k-points, light settings) to 34 s (6 atoms, 900 k-points) on 4 vCPUs, summing to 9.7 min.", "r²SCAN single point, 15 runs (12 atoms, spin-polarised): from 7 s (160 k-points, light settings) to 18 s (192 k-points, light settings) on 16 vCPUs, summing to 2.9 min.", "r²SCAN relaxation, 8 runs (spin-polarised): from 7 s (6 atoms, 420 k-points, 2 steps) to 35 s (6 atoms, 540 k-points, 15 steps) on 16 vCPUs (AMD EPYC), summing to 2.4 min.", "r²SCAN single point with band energies (12 atoms, 504 k-points, bands at 236 k-points, spin-polarised): 27 s on 16 vCPUs (AMD EPYC).", "Together these used 2.2 vCPU-hours."]}}